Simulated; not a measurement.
{"material": "Im-3m Nb(111) on P6₃/mmc ZrNi₃(0001)", "family": "joints between two conductors", "design": {"substrate": "ZrNi3", "film": "Nb", "fit": 1}, "method": "One abrupt interface between two stoichiometric slabs in vacuum, at 0 K, with the film strained to the substrate. Indices are on the axes of each space group's standard setting. Each crystal was relaxed beforehand in r²SCAN+rVV10 in VASP. The learned potential PET-MAD ranked its faces and endings, and with D3 chose the arrangement, and but for magnetic metals and some other magnets set the film's thinning and inner displacements and each slab's far face, which DFT holds as they are. r²SCAN+rVV10 in our DFT code (PAW, 480 eV, dipole correction) relaxed up to 6 Å on each side of the interface, and the same atoms of each slab alone, for up to three pairs of endings. The values are those of the pair with the highest work of separation less the cost of its two cuts, which is the potential's less what the bare slabs gain in DFT.", "check_against_measurements": {"summary": "The works were compared with published values for 30 pairs. The 6 pairs of solid elements, whose values rest on estimated surface energies, were 0.27 J/m² off (root mean square), but the 24 of a metal on a carbide, nitride or boride, mostly measured as liquid drops and then raised by 28% (the median by which the solid metals' calculated surface energies exceed their liquids' measured surface tensions), were 1.3 J/m² too high on average, and their differences hardly beat predicting none (1.15 against 1.26 J/m²). The work functions of 41 faces, nearly all of elements, were 0.31 eV off, and 0.11 eV too low on average. Works between other compounds, and the distance, are unchecked. About a fifth of the library was added after this comparison: most of its magnets, ordered alloys and semimetals, every crystal of over 24 atoms, and those with Pr, Nd or a noble gas.", "properties": {"work of separation": {"bar": "missed, with an error in a change of 1.18 J/m², against a bar of 0.45 and 1.44 for predicting no change", "least_change_taken_as_resolved": "1.45 J/m²"}, "contact potential": {"bar": "missed, with an error in a change of 0.41 eV, against a bar of 0.30 and 0.82 for predicting no change", "least_change_taken_as_resolved": "0.45 eV"}}}, "warnings": ["Nothing tests how far the two crystals would react in time, or whether this interface could be grown. Other faces, endings or oxygen contents can give very different values."], "substrate": {"formula": "ZrNi3", "space_group": "P6_3/mmc", "lattice_lengths_A": [5.248, 5.248, 4.263], "face": "(0001)", "cells_in_the_ending": 1, "outer_planes_before_relaxing": "ZrNi₃, ZrNi₃ at 2.1 Å", "on_the_relaxed_bare_face": "each element's outermost atom lies at a depth of 0.0 Å for Zr and 0.0 Å for Ni", "bare_work_function_eV": 4.72}, "film": {"formula": "Nb", "space_group": "Im-3m", "lattice_lengths_A": [3.294, 3.294, 3.294], "face": "(111)", "cells_in_the_ending": 1, "outer_planes_before_relaxing": "Nb, Nb at 1.0 Å, Nb at 1.9 Å, Nb at 2.9 Å", "note": "The lattice lengths are the unstrained crystal's, and the bare levels the strained film's.", "bare_work_function_eV": 3.77}, "fit": "4 cells of Nb(111) on 3 of ZrNi₃(0001), with [1-10] along [1-100], in 71.6 Å² and 124 atoms; the film is strained by −2.4% and −2.4% in the plane and +4.3% along its normal", "values": {"work_of_separation_J_per_m2": 3.72, "shortest_distance_across_A": 2.47, "contact_potential_eV": -0.95}, "standard_errors": {}, "definitions": {"work_of_separation_J_per_m2": "The energy to part the interface into two relaxed slabs, with the film still strained.", "shortest_distance_across_A": "The shortest distance between an atom of the substrate and one of the film.", "contact_potential_eV": "The film's work function less the substrate's, on the bare faces that join."}, "search": ["the learned potential PET-MAD, with D3's dispersion, relaxed 32 placings, and has a work of separation of 4.14 J/m² for this one", "ZrNi₃ ends, before relaxing and in one cell of its face, in ZrNi₃, ZrNi₃ at 2.1 Å"], "other_endings": [], "bonding": "shortest distance across 2.47 Å (Nb–Ni, the film's atom first); contacts within 1.17 times their covalent radii and 0.7 Å of both atoms' shortest: Nb–Ni 25.2 per nm² at 2.47–2.99 Å, Nb–Zr 8.4 per nm² at 2.81–3.16 Å", "structure": {"cell_A": [[0.0, 9.09, 0.0], [-7.872, -4.545, 0.0], [0.0, 0.0, 38.4]], "symbols": "Zr Ni Ni Ni Zr Ni Ni Ni Zr Ni Ni Ni Zr Ni Ni Ni Zr Ni Ni Ni Zr Ni Ni Ni Zr Ni Ni Ni Zr Ni Ni Ni Zr Ni Ni Ni Zr Ni Ni Ni Zr Ni Ni Ni Zr Ni Ni Ni Zr Ni Ni Ni Zr Ni Ni Ni Zr Ni Ni Ni Zr Ni Ni Ni Zr Ni Ni Ni Zr Ni Ni Ni Nb Nb Nb Nb Nb Nb Nb Nb Nb Nb Nb Nb Nb Nb Nb Nb Nb Nb Nb Nb Nb Nb Nb Nb Nb Nb Nb Nb Nb Nb Nb Nb Nb Nb Nb Nb Nb Nb Nb Nb Nb Nb Nb Nb Nb Nb Nb Nb Nb Nb Nb Nb", "substrate_atoms": 72, "positions_from_the_learned_potential_A": [[-5.25, 3.03, 7.28], [-3.95, 0.75, 7.33], [-2.62, 3.05, 7.33], [-1.3, 0.75, 7.33], [-2.62, 1.52, 9.4], [-3.86, 3.83, 9.38], [-5.25, 1.43, 9.38], [-6.64, 3.83, 9.38], [-5.25, 3.03, 11.51], [-4.03, 0.7, 11.52], [-2.62, 3.14, 11.52], [-1.22, 0.7, 11.52], [-2.62, 1.52, 13.65], [-3.82, 3.85, 13.62], [-5.26, 1.38, 13.62], [-6.67, 3.86, 13.62], [-5.25, 3.03, 15.63], [-4.01, 0.73, 15.77], [-2.62, 3.14, 15.79], [-1.18, 0.69, 15.78], [-2.44, 1.55, 17.81], [-4.08, 3.81, 17.85], [-5.16, 1.63, 17.87], [-6.51, 3.65, 17.84], [-7.87, -1.51, 7.28], [-6.58, 5.29, 7.33], [-5.25, -1.49, 7.33], [-3.92, 5.3, 7.33], [-5.25, -3.03, 9.4], [-6.48, -0.71, 9.38], [-7.87, -3.12, 9.38], [-1.39, 3.83, 9.38], [-7.87, -1.52, 11.51], [-6.66, -3.84, 11.52], [-5.25, -1.4, 11.52], [-3.84, 5.25, 11.52], [-5.25, -3.02, 13.65], [-6.52, -0.73, 13.69], [-7.87, -3.07, 13.69], [-1.35, 3.81, 13.69], [-7.87, -1.52, 15.97], [-6.66, 5.25, 15.79], [-5.25, -1.37, 15.78], [-3.88, 5.25, 15.77], [-5.36, -2.88, 17.82], [-6.14, -0.47, 18.06], [-7.83, -3.53, 18.07], [-1.77, 4.0, 18.07], [-2.62, -1.51, 7.28], [-1.33, 5.29, 7.33], [-0.0, 7.6, 7.33], [-6.54, 0.75, 7.33], [-0.0, 6.06, 9.4], [-1.24, -0.71, 9.38], [-2.62, 5.97, 9.38], [-4.01, -0.71, 9.38], [-2.62, 7.58, 11.51], [-1.41, 5.25, 11.52], [-7.87, 3.14, 11.52], [-6.47, 0.7, 11.52], [-0.0, 6.05, 13.65], [-1.2, -0.68, 13.62], [-2.62, 5.92, 13.62], [-4.06, -0.69, 13.62], [-2.62, 7.58, 15.63], [-1.44, 5.23, 15.78], [-7.86, 3.11, 15.77], [-6.46, 0.7, 15.79], [-0.07, 5.89, 17.82], [-1.32, 8.18, 17.84], [-2.75, 6.15, 17.83], [-3.79, -0.69, 17.83], [-7.86, -1.53, 31.12], [-5.23, -1.54, 30.38], [-6.54, 0.74, 29.52], [-7.86, -1.53, 28.43], [-5.24, -1.53, 27.48], [-6.55, 0.74, 26.48], [-7.86, -1.53, 25.5], [-5.24, -1.54, 24.5], [-6.56, 0.72, 23.53], [-7.86, -1.53, 22.53], [-5.25, -1.61, 21.44], [-6.6, 0.76, 20.6], [-7.87, -1.52, 19.45], [-7.86, 3.01, 31.12], [-5.23, 3.01, 30.38], [-6.54, 5.29, 29.52], [-7.86, 3.01, 28.43], [-5.24, 3.01, 27.48], [-6.55, 5.28, 26.48], [-7.86, 3.01, 25.5], [-5.23, 3.01, 24.56], [-6.56, -3.78, 23.53], [-0.0, 7.59, 22.62], [-5.23, 3.01, 21.6], [-6.51, 5.33, 20.61], [-7.79, 3.26, 19.94], [-3.93, 0.74, 31.12], [-1.3, 0.74, 30.38], [-2.61, 3.01, 29.52], [-3.92, 0.74, 28.43], [-1.3, 0.74, 27.48], [-2.61, 3.01, 26.48], [-3.92, 0.74, 25.5], [-1.3, 0.74, 24.5], [-2.59, 3.01, 23.53], [-3.95, 0.71, 22.63], [-1.35, 0.79, 21.44], [-2.6, 2.96, 20.61], [-4.17, 0.67, 19.93], [-3.93, 5.29, 31.12], [-1.3, 5.28, 30.38], [-2.61, 7.56, 29.52], [-3.92, 5.29, 28.43], [-1.3, 5.29, 27.48], [-2.61, 7.56, 26.48], [-3.92, 5.29, 25.5], [-1.29, 5.29, 24.5], [-2.61, 7.56, 23.46], [-3.88, 5.28, 22.62], [-1.23, 5.31, 21.44], [-2.61, 7.55, 20.3], [-3.74, 5.11, 19.93]], "relaxed_positions_A": [[-5.25, 3.03, 7.28], [-3.95, 0.75, 7.33], [-2.62, 3.05, 7.33], [-1.3, 0.75, 7.33], [-2.62, 1.52, 9.4], [-3.86, 3.83, 9.38], [-5.25, 1.43, 9.38], [-6.64, 3.83, 9.38], [-5.25, 3.03, 11.51], [-4.03, 0.7, 11.52], [-2.62, 3.14, 11.52], [-1.22, 0.7, 11.52], [-2.62, 1.52, 13.64], [-3.81, 3.85, 13.62], [-5.26, 1.37, 13.63], [-6.67, 3.86, 13.62], [-5.24, 3.03, 15.61], [-4.01, 0.73, 15.77], [-2.62, 3.12, 15.79], [-1.19, 0.69, 15.79], [-2.45, 1.52, 17.85], [-4.05, 3.79, 17.83], [-5.2, 1.62, 17.85], [-6.5, 3.69, 17.83], [-7.87, -1.51, 7.28], [-6.58, 5.29, 7.33], [-5.25, -1.49, 7.33], [-3.92, 5.3, 7.33], [-5.25, -3.03, 9.4], [-6.48, -0.71, 9.38], [-7.87, -3.12, 9.38], [-1.39, 3.83, 9.38], [-7.87, -1.52, 11.51], [-6.66, -3.84, 11.52], [-5.25, -1.4, 11.52], [-3.84, 5.25, 11.52], [-5.25, -3.03, 13.63], [-6.51, -0.73, 13.69], [-7.87, -3.08, 13.69], [-1.35, 3.81, 13.69], [-7.87, -1.52, 15.95], [-6.64, 5.25, 15.79], [-5.25, -1.38, 15.79], [-3.87, 5.25, 15.77], [-5.34, -2.88, 17.85], [-6.18, -0.49, 18.07], [-7.83, -3.49, 18.09], [-1.73, 3.97, 18.08], [-2.62, -1.51, 7.28], [-1.33, 5.29, 7.33], [-0.0, 7.6, 7.33], [-6.54, 0.75, 7.33], [-0.0, 6.06, 9.4], [-1.24, -0.71, 9.38], [-2.62, 5.97, 9.38], [-4.01, -0.71, 9.38], [-2.62, 7.58, 11.51], [-1.41, 5.25, 11.52], [-7.87, 3.14, 11.52], [-6.47, 0.7, 11.52], [0.0, 6.05, 13.64], [-1.2, -0.69, 13.63], [-2.61, 5.93, 13.63], [-4.05, -0.7, 13.63], [-2.62, 7.57, 15.65], [-1.43, 5.23, 15.79], [-7.86, 3.11, 15.77], [-6.47, 0.71, 15.79], [-0.07, 5.9, 17.85], [-1.33, 8.21, 17.84], [-2.72, 6.13, 17.84], [-3.82, -0.72, 17.83], [-7.85, -1.49, 31.15], [-5.22, -1.49, 30.4], [-6.53, 0.79, 29.55], [-7.84, -1.48, 28.45], [-5.22, -1.49, 27.51], [-6.53, 0.79, 26.5], [-7.84, -1.49, 25.53], [-5.23, -1.52, 24.53], [-6.58, 0.75, 23.54], [-7.86, -1.53, 22.57], [-5.25, -1.59, 21.46], [-6.61, 0.76, 20.65], [-7.87, -1.51, 19.57], [-7.85, 3.06, 31.15], [-5.22, 3.06, 30.4], [-6.53, 5.33, 29.55], [-7.84, 3.06, 28.45], [-5.22, 3.06, 27.51], [-6.53, 5.33, 26.5], [-7.84, 3.06, 25.53], [-5.23, 3.03, 24.57], [-6.54, -3.75, 23.54], [-0.02, 7.61, 22.61], [-5.25, 2.99, 21.62], [-6.51, 5.34, 20.63], [-7.78, 3.25, 19.92], [-3.91, 0.79, 31.15], [-1.28, 0.78, 30.4], [-2.59, 3.06, 29.55], [-3.91, 0.79, 28.45], [-1.29, 0.79, 27.51], [-2.6, 3.06, 26.5], [-3.91, 0.79, 25.53], [-1.3, 0.76, 24.54], [-2.57, 3.01, 23.54], [-3.95, 0.7, 22.62], [-1.36, 0.77, 21.44], [-2.6, 2.95, 20.63], [-4.17, 0.69, 19.92], [-3.91, 5.33, 31.15], [-1.28, 5.33, 30.4], [-2.59, 7.6, 29.55], [-3.91, 5.33, 28.45], [-1.29, 5.33, 27.51], [-2.6, 7.6, 26.5], [-3.91, 5.33, 25.53], [-1.3, 5.32, 24.54], [-2.61, 7.58, 23.5], [-3.88, 5.29, 22.61], [-1.26, 5.31, 21.46], [-2.61, 7.56, 20.32], [-3.78, 5.09, 19.94]], "largest_force_eV_per_A": 0.046}, "run_times": ["structure search with the learned potential PET-MAD and D3 (124 atoms): 156 s on 16 vCPUs (Intel Xeon).", "r²SCAN+rVV10 relaxation of a slab in our DFT code, 3 runs (52 to 124 atoms): 95 to 263 s each on 16 vCPUs (Intel Xeon).", "r²SCAN+rVV10 single point of a slab in our DFT code, 3 runs (52 to 124 atoms): 40 to 388 s each on 16 vCPUs (AMD EPYC, Intel Xeon)."]}